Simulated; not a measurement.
{"formula": "GdSbO2Br2", "space_group": "P4mm", "property": "Mössbauer parameters", "of": {"nucleus": "121Sb"}, "method": {"name": "r²SCAN+rVV10", "program": "dft", "known_error": "In our tests its isomer shifts missed 16 measured ones by 0.5 mm/s on average, and its quadrupole couplings missed 83 measured ones of various elements, three of them Sb's, by 10% in the median."}, "notes": ["The parameters are for atoms at rest. Velocities are for the γ ray of 37.13 keV. The coupling is eQVzz, for the ground level's tabulated quadrupole moment Q of −543 mb (Stone, IAEA, INDC(NDS)-0833, 2021).", "The hyperfine field rests on the calculated magnetic order, leaves out its orbital and dipolar parts, and isn't given as a value. At Sb in Pd₂MnSb it was 15% too large (Phys. Rev. C 13, OSTI 7362589).", "The isomer shift is against InSb, from the density at the nucleus by a straight line that is fitted to the measured shifts of 16 sites. In our tests that line put InSb itself at +0.47 mm/s, and not at zero. How well it ranks similar crystals hasn't been tested.", "Spin–orbit coupling is left out, which can move the gradients at and beside Gd and Sb. In our tests it moved some heavy elements' by next to nothing, and Bi's in Bi₂Se₃ by over half.", "The gradients are those of the magnetic state, whose order, uneven filling of the orbitals or slight distortion can give a site a gradient or an asymmetry that the structure's symmetry forbids.", "The remaining notes are on the crystal's structure and ground state.", "The gap in r²SCAN+rVV10 is typically 20 to 30% too narrow, by our tests.", "r²SCAN+rVV10 can choose the wrong magnetic order, or give one to a crystal that really has none."], "caution": "The crystal's structure or ground state is in some doubt; see the notes after the results.", "values": {"sites": {"Sb": {"isomer_shift_mm_per_s": -8.61, "quadrupole_coupling_mm_per_s": 4.31, "Vzz_1e21_V_per_m2": -9.83, "asymmetry": 0, "Vzz_axis": "along c", "contact_hyperfine_field_T": null}}}, "structure": {"cell": {"a": 3.846, "c": 7.946}, "sites": [["Gd", "1a", 0, 0, 0], ["Sb", "1b", 0.5, 0.5, 0.2985], ["O", "2c", 0.5, 0, 0.1556], ["Br", "1a", 0, 0, 0.5065], ["Br", "1b", 0.5, 0.5, 0.815]], "relaxed_in": "r²SCAN+rVV10", "starting_structure": "a calculated one, made by putting other elements into a structure from the Materials Project or the Crystallography Open Database and relaxing it with the learned potential PET-OMat"}, "ground_state": {"method": "r²SCAN+rVV10", "program": "dft", "energy_above_hull_meV_per_atom": 24, "magnetic_order": "antiferromagnetic"}, "notes_on_the_results": {"notes": ["At Sb the calculation gives a contact hyperfine field of zero.", "By Löwdin's projections, Sb's valence shell holds 1.85 s and 1.80 p electrons, of which the p orbital along the axis of Vzz holds 0.66 electrons, and the two across it 0.57 each on average. These counts move charge from anions to cations, so they compare only between sites with like neighbours, and to about 0.03 electron. In our tests an imbalance of under 0.2 electron followed the gradient poorly. In a few test crystals an s electron was worth about −19 mm/s of shift, and a p electron +1.", "The remaining notes are on the crystal's structure and ground state.", "The crystal's relaxation moved far from the starting structure."]}, "run_times": {"this_property": ["r²SCAN+rVV10 single point with electric field gradients (12 atoms, 150 k-points, spin-polarised): 2.1 min on 4 vCPUs (Intel Xeon).", "r²SCAN+rVV10 single point (12 atoms, 150 k-points, spin-polarised): 2.1 min on 4 vCPUs (Intel Xeon).", "Together these used 17 vCPU-minutes."]}}